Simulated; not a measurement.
{"formula": "RbNaCeS3", "space_group": "P2_1/m", "property": "relaxed structure and formation energy", "method": {"name": "r²SCAN+rVV10", "program": "dft", "known_error": "On compounds with a large volume per atom in our tests, it missed measured formation enthalpies by 0.06 eV per atom and volumes by 1.7% on average. Its competing phases and elements may have used any of our builds. Put on one zero, their energies agreed within 0.13 meV per atom in nine of ten, but about one magnetic run in fifty ended in another state."}, "notes": ["A learned potential took the relaxation's first steps, and DFT finished it. No distortion of lower symmetry was looked for, except any that an order of spins or orbitals brings, so the crystal may be unstable against one.", "The hull is built from a list of measured and predicted phases of these elements, in the same method. Most of those were relaxed by a learned potential and then loosely by DFT, which in a few left the potential's cell as it was.", "A label such as S1 counts that element's sites, in the structure's order.", "The formation energy is relative to bcc Rb, bcc Na, fcc Ce and orthorhombic S₈.", "Our list of phases has no other structure of this formula, so none was compared.", "r²SCAN leaves the 4f electron of trivalent Ce at the Fermi level, which can make an insulator a metal. A partly filled 4f shell has several states in r²SCAN, and a calculation can end in one that is up to 0.1 eV per atom above the lowest.", "The gap in r²SCAN+rVV10 is typically 20 to 30% too narrow, by our tests."], "caution": "Some of these results are doubtful; see the notes after them.", "values": {"formation_energy_eV_per_atom": -1.749, "energy_above_hull_meV_per_atom": 61, "cohesive_energy_eV_per_atom": 4.34, "band_gap_eV": 1.25, "gap_is_direct": true, "least_direct_gap_eV": 1.25, "density_g_per_cm3": 3.55, "volume_Å3_per_atom": 26.85, "magnetic_order": "none", "dimensions_of_bonding": 3, "is_polar": false, "nearest_neighbours_Å": {"Ce–S": 2.57, "Na–S": 2.8, "Rb–S": 3.19}, "neighbours": {"Rb": "6 S at 3.19 to 3.38 Å [RbS₆ octahedron, angles 74 to 106°]", "Na": "6 S (5 at 2.80 to 3.06 and 1 at 3.59 Å) [NaS₆ octahedron, uneven bonds, angles 85 to 99°]", "Ce": "6 S at 2.57 to 2.84 Å [CeS₆ octahedron, uneven bonds, angles 80 to 99°]", "S1": "1 Ce at 2.57 Å, 3 Na (2 at 2.80 and 1 at 3.59 Å) and 2 Rb at 3.19 Å", "S2": "2 Ce at 2.74 Å, 3 Na (1 at 2.92 and 2 at 3.06 Å) and 1 Rb at 3.20 Å", "S3": "3 Ce (2 at 2.82 and 1 at 2.84 Å) and 3 Rb (1 at 3.34 and 2 at 3.38 Å)"}, "shortest_distances_of_other_pairs_Å": {"Na–Ce": 3.89}, "lowest_mixture_of_other_formulas": [{"formula": "Rb3NaCe2S6", "space_group": "C2/m", "share_of_atoms": 0.667, "formation_energy_eV_per_atom": -1.821, "structure_is_from": "Alexandria"}, {"formula": "Na2CeS3", "space_group": "C2/m", "share_of_atoms": 0.333, "formation_energy_eV_per_atom": -1.79, "structure_is_by_analogy": true}], "energy_above_that_mixture_meV_per_atom": 61}, "structure": {"cell": {"a": 7.928, "b": 4.15, "c": 9.8, "beta": 88.04}, "sites": [["Rb", "2e", 0.0713, 0.25, 0.332], ["Na", "2e", 0.7373, 0.25, 0.0005], ["Ce", "2e", 0.4221, 0.25, 0.6856], ["S", "2e", 0.1483, 0.25, 0.8344], ["S", "2e", 0.4343, 0.25, 0.1777], ["S", "2e", 0.6884, 0.25, 0.4839]], "relaxed_in": "r²SCAN+rVV10", "before_relaxation": {"source": "a calculated one from the Alexandria database", "space_group": "P2_1/m", "cell": {"a": 8.287, "b": 4.156, "c": 10.122, "beta": 92.22}, "sites": [["Rb", "2e", 0.0638, 0.25, 0.3213], ["Na", "2e", 0.6942, 0.25, 0.0164], ["Ce", "2e", 0.4352, 0.25, 0.6763], ["S", "2e", 0.1847, 0.25, 0.821], ["S", "2e", 0.4184, 0.25, 0.1856], ["S", "2e", 0.6836, 0.25, 0.4877]]}}, "notes_on_the_results": {"notes": ["Through its 6 S, Na shares edges with 6 Na and 3 Ce, and corners with 3 Ce. Through its 6 S, Ce shares edges with 3 Na and 4 Ce, and corners with 3 Na. That count leaves out Rb.", "No moments survive from a start with parallel spins.", "The band gap is direct, at the zone-boundary point k = (0, 0, 0.5). The conduction bands are as low at the zone-boundary point k = (0.5, 0, 0.5), to within 0.01 eV. Here k is in the reciprocal axes of the conventional cell.", "Its Ce comes out tetravalent, with no moment, which is doubtful in a compound without N, O, F or Cl: in our tests Ce was trivalent in all 30 such compounds that had a gap and a measured structure, though most of their formulas ask for that. So the real crystal, if it exists, may have moments on Ce, and then a narrower gap or none, whatever the method's usual error."]}, "run_times": {"relaxation_and_ground_state": ["The learned potential PET-MAD, first guess at the structure, which DFT may not use (12 atoms): 16 s on 4 vCPUs (AMD EPYC).", "r²SCAN+rVV10 single point (12 atoms, 36 k-points, spin-polarised): 28 s on 4 vCPUs (Intel Xeon).", "r²SCAN+rVV10 single point (12 atoms, 120 k-points): 8 s on 16 vCPUs (Intel Xeon).", "r²SCAN+rVV10 relaxation (12 atoms, 36 k-points, 10 steps): 16 s on 16 vCPUs (Intel Xeon).", "r²SCAN+rVV10 single point with band energies, 2 runs (12 atoms, 36 k-points): 7 s (bands at 31 k-points) and 16 s (bands at 86 k-points) on 16 vCPUs (Intel Xeon).", "Together these used 15 vCPU-minutes."]}}